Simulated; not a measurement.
{"formula": "Rb2MgGeTe4", "space_group": "I-42m", "property": "Bader charges", "method": {"name": "r²SCAN+rVV10, with Bader's analysis of the density", "program": "our DFT code", "known_error": "In our tests on over 100 crystals, our DFT code's and VASP's mean charges of an element differed by 0.01 e in the median, and by about 0.3 e at most, in perchlorates, where our DFT code's match a calculation with all the electrons."}, "notes": ["A Bader charge is not an oxidation state: in a salt it's usually smaller, and in an alloy it also counts how the atoms share the space.", "Our own script averages the atoms' charges, and gives any maximum of the density on a bond between two like atoms of a non-metal or metalloid to those atoms.", "The values leave out spin–orbit coupling.", "The remaining notes are on the crystal's structure and ground state.", "Without spin–orbit coupling, a narrow gap in r²SCAN+rVV10 of a compound of Sb, Te, Hg or Tl can be too wide as well as too narrow.", "With spin–orbit coupling a gap in r²SCAN+rVV10 is usually too narrow, so it needn't be nearer the real one than the gap without."], "structure": {"cell": {"a": 8.783, "c": 7.182}, "sites": [["Rb", "4c", 0, 0.5, 0], ["Mg", "2a", 0, 0, 0], ["Ge", "2b", 0, 0, 0.5], ["Te", "8i", 0.1643, 0.1643, 0.2723]], "relaxed_in": "r²SCAN+rVV10", "starting_structure": "a calculated one, made by putting other elements into a structure from the Materials Project or the Crystallography Open Database and relaxing it with the learned potential PET-OMat"}, "values": {"mean_charges_e": {"Rb": 0.78, "Mg": 1.6, "Ge": 0.46, "Te": -0.9}, "mean_basin_volumes_Å3": {"Rb": 27.1, "Mg": 7.8, "Ge": 19.9, "Te": 48.8}}, "ground_state": {"method": "r²SCAN+rVV10", "program": "our DFT code", "energy_above_hull_meV_per_atom": 0, "magnetic_order": "none"}, "run_times": {"this_property": ["Our DFT code, r²SCAN+rVV10 single point with Bader charges (8 atoms, 144 k-points): 45 s on 4 vCPUs (Intel Xeon)."]}}